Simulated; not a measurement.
{"series": "A molecule breaks one of a surface atom's bonds (the proton's relay: none; the surface: Si(100)-(2×1), with one Cl on each dimer atom; the site: 1; the bond: to *GeCl (a dimer bond); the atom's end groups: Cl; the atom's bonds to the solid: 3; the atom's replaced neighbours: 3 Ge)", "what_changes": "the etchant", "about": "These values are gathered from the members' own records, and the series may have further members that aren't given here. A pair of members is compared in the methods that have both. The methods disagree on it if two put it in opposite orders, each by more than any stated margin, and it's otherwise too close to tell if one is within that margin. Signs are counted likewise. A percentage is null where the mean size is within the margin. Agreement between methods doesn't show that they're right.", "quantities": [{"quantity": "the adsorption energy, in eV", "methods_and_checks": ["Plane-wave PAW DFT on slabs in the DFT code, with no zero-point terms. A learned potential proposed the structures, r²SCAN+rVV10 converged them, and any other method is a single point on those. Where 17 saddles from the same search were set against experiments, mostly for small molecules on silicon and metals, r²SCAN+rVV10's energy from the gas was off by 0.38 eV on average (70% of their mean size), and too low in 16. Against seven measured activation energies of eliminations from silanes, halodisilanes and germanes in the gas, r²SCAN+rVV10 with zero-point terms was off by 0.18 eV on average (8%), and missed our mark on the changes between like reactions (0.28 eV off, or about 100% of their mean size). On those molecules ωB97M-V (7%) and CCSD(T) (5%) met our marks. The highest step of one atom's removal didn't predict the measured activation energies of eight whole etches of Si and SiO₂, and missed our mark. Three of those, all by halogens or their atoms, had a stage for which no path to a stable product was found, and the other five were off by 0.8 eV on average (about 80%). RPBE has no dispersion term, so can put a state that dispersion binds, as it does a large adsorbed molecule, far too high. The methods' agreement is therefore also counted without it."], "members": [{"member": "Cl₂", "note": "Its own record lists a doubt. A search for the etchant's first reaction there has a record of its own.", "r²SCAN+rVV10": -0.21, "HSE06-D3(BJ)": -0.21, "rev-vdW-DF2": -0.19, "RPBE": 0.12, "ωB97M-V": -0.19}, {"member": "HCl", "r²SCAN+rVV10": -0.18, "HSE06-D3(BJ)": -0.2, "rev-vdW-DF2": -0.17, "RPBE": 0.02, "ωB97M-V": -0.17}], "agreement": {"margin": 0.03, "all methods but RPBE": {"on_each_member's_sign": {"agree": 2, "disagree": 0}, "on_each_pair's_order": {"agree": 0, "disagree": 0, "too_close_to_tell": 1}}, "all methods": {"on_each_member's_sign": {"agree": 0, "disagree": 1, "too_close_to_tell": 1}, "on_each_pair's_order": {"agree": 0, "disagree": 0, "too_close_to_tell": 1}}, "HSE06-D3(BJ) against r²SCAN+rVV10": {"on_each_member's_sign": {"agree": 2, "disagree": 0}, "on_each_pair's_order": {"agree": 0, "disagree": 0, "too_close_to_tell": 1}, "mean_difference": -0.01, "mean_absolute_difference_as_percent_of_the_mean_size": 5.1, "mean_absolute_difference_in_changes_between_members_as_percent_of_their_mean_size": null}, "rev-vdW-DF2 against r²SCAN+rVV10": {"on_each_member's_sign": {"agree": 2, "disagree": 0}, "on_each_pair's_order": {"agree": 0, "disagree": 0, "too_close_to_tell": 1}, "mean_difference": 0.015, "mean_absolute_difference_as_percent_of_the_mean_size": 7.7, "mean_absolute_difference_in_changes_between_members_as_percent_of_their_mean_size": null}, "ωB97M-V against r²SCAN+rVV10": {"on_each_member's_sign": {"agree": 2, "disagree": 0}, "on_each_pair's_order": {"agree": 0, "disagree": 0, "too_close_to_tell": 1}, "mean_difference": 0.015, "mean_absolute_difference_as_percent_of_the_mean_size": 7.7, "mean_absolute_difference_in_changes_between_members_as_percent_of_their_mean_size": null}, "RPBE against r²SCAN+rVV10": {"on_each_member's_sign": {"agree": 0, "disagree": 1, "too_close_to_tell": 1}, "on_each_pair's_order": {"agree": 0, "disagree": 0, "too_close_to_tell": 1}, "mean_difference": 0.265, "mean_absolute_difference_as_percent_of_the_mean_size": 135.9, "mean_absolute_difference_in_changes_between_members_as_percent_of_their_mean_size": null}}}, {"quantity": "the reaction energy, in eV", "methods_and_checks": ["Plane-wave PAW DFT on slabs in the DFT code, with no zero-point terms. A learned potential proposed the structures, r²SCAN+rVV10 converged them, and any other method is a single point on those. Where 17 saddles from the same search were set against experiments, mostly for small molecules on silicon and metals, r²SCAN+rVV10's energy from the gas was off by 0.38 eV on average (70% of their mean size), and too low in 16. Against seven measured activation energies of eliminations from silanes, halodisilanes and germanes in the gas, r²SCAN+rVV10 with zero-point terms was off by 0.18 eV on average (8%), and missed our mark on the changes between like reactions (0.28 eV off, or about 100% of their mean size). On those molecules ωB97M-V (7%) and CCSD(T) (5%) met our marks. The highest step of one atom's removal didn't predict the measured activation energies of eight whole etches of Si and SiO₂, and missed our mark. Three of those, all by halogens or their atoms, had a stage for which no path to a stable product was found, and the other five were off by 0.8 eV on average (about 80%). RPBE has no dispersion term, so can put a state that dispersion binds, as it does a large adsorbed molecule, far too high. The methods' agreement is therefore also counted without it."], "members": [{"member": "Cl₂", "note": "Its own record lists a doubt. A search for the etchant's first reaction there has a record of its own. It's to the lowest product found. The first search's product gives -1.40 eV in r²SCAN+rVV10. In the lowest product Cl82 bridges Si49 and Ge52, which the equation doesn't show. r²SCAN+rVV10 chose that product, and in ωB97M-V the record's other one is lower. In the lowest product one of the etchant's atoms bridges two others.", "r²SCAN+rVV10": -1.47, "HSE06-D3(BJ)": -1.34, "rev-vdW-DF2": -1.33, "RPBE": 0.01, "ωB97M-V": -1.45}, {"member": "HCl", "note": "It's to the lowest product found. The path's own is +0.05 eV in r²SCAN+rVV10. ", "r²SCAN+rVV10": -0.17, "HSE06-D3(BJ)": -0.16, "rev-vdW-DF2": -0.07, "RPBE": 0.85, "ωB97M-V": -0.31}], "agreement": {"margin": 0.03, "all methods but RPBE": {"on_each_member's_sign": {"agree": 2, "disagree": 0}, "on_each_pair's_order": {"agree": 1, "disagree": 0}}, "all methods": {"on_each_member's_sign": {"agree": 0, "disagree": 1, "too_close_to_tell": 1}, "on_each_pair's_order": {"agree": 1, "disagree": 0}}, "HSE06-D3(BJ) against r²SCAN+rVV10": {"on_each_member's_sign": {"agree": 2, "disagree": 0}, "on_each_pair's_order": {"agree": 1, "disagree": 0}, "mean_difference": 0.07, "mean_absolute_difference_as_percent_of_the_mean_size": 8.5, "mean_absolute_difference_in_changes_between_members_as_percent_of_their_mean_size": 9.2}, "rev-vdW-DF2 against r²SCAN+rVV10": {"on_each_member's_sign": {"agree": 2, "disagree": 0}, "on_each_pair's_order": {"agree": 1, "disagree": 0}, "mean_difference": 0.12, "mean_absolute_difference_as_percent_of_the_mean_size": 14.6, "mean_absolute_difference_in_changes_between_members_as_percent_of_their_mean_size": 3.1}, "ωB97M-V against r²SCAN+rVV10": {"on_each_member's_sign": {"agree": 2, "disagree": 0}, "on_each_pair's_order": {"agree": 1, "disagree": 0}, "mean_difference": -0.06, "mean_absolute_difference_as_percent_of_the_mean_size": 9.8, "mean_absolute_difference_in_changes_between_members_as_percent_of_their_mean_size": 12.3}, "RPBE against r²SCAN+rVV10": {"on_each_member's_sign": {"agree": 0, "disagree": 1, "too_close_to_tell": 1}, "on_each_pair's_order": {"agree": 1, "disagree": 0}, "mean_difference": 1.25, "mean_absolute_difference_as_percent_of_the_mean_size": 152.4, "mean_absolute_difference_in_changes_between_members_as_percent_of_their_mean_size": 35.4}}}]}